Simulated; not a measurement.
{"formula": "Al2GeO4F2", "space_group": "Pnma", "property": "point defect", "of": {"defect": "F on O's site", "site": ["O", "4c", 0.0345, 0.25, 0.2786]}, "method": {"name": "HSE06 supercell at one k-point, with the atoms held where r²SCAN left them after a search in PBEsol, and corrected for its size", "program": "VASP 6.6.1, with our DFT code for the band gap and the permittivities, and pydefect 0.10.1 for the correction"}, "notes": ["Only the nearest neighbours are listed, so longer bonds may be left out.", "The remaining notes are on the crystal's structure and ground state.", "The gap in r²SCAN is typically 20 to 30% too narrow, by our tests."], "caution": "Some of these results are doubtful; see the notes after them.", "values": {"host_band_gap_eV": 6.47, "stable_charges": [1, 0, -1], "transition_levels": [{"charges": "+1/0", "above_valence_band_eV": 4.94, "below_conduction_band_eV": 1.52}, {"charges": "0/-1", "above_valence_band_eV": 5.16, "below_conduction_band_eV": 1.3}]}, "structure": {"cell": {"a": 8.988, "b": 8.529, "c": 4.758}, "sites": [["Al", "8d", 0.131, 0.082, 0.093], ["Ge", "4c", 0.4399, 0.25, 0.9003], ["O", "4c", 0.0345, 0.25, 0.2786], ["O", "4c", 0.2462, 0.25, 0.9563], ["O", "8d", 0.0088, 0.5838, 0.2063], ["F", "8d", 0.249, 0.5534, 0.8959]], "relaxed_in": "r²SCAN", "starting_structure": "a measured one from the Crystallography Open Database"}, "ground_state": {"method": "r²SCAN", "program": "our DFT code", "energy_above_hull_meV_per_atom": 0, "magnetic_order": "none"}, "notes_on_the_results": {"notes": ["Charges from +1 to −1 were calculated, in a supercell of 72 atoms whose images lie 9.5 Å apart. There, at one mean-value k-point, away from Γ, VASP relaxed 13 defect structures with PBEsol, and then, with r²SCAN, the best at each charge that the defect held. A relaxation stops, often at its first step in the second functional, once it is predicted to gain under 4 meV more in the first or 8 meV in the second, and that gain is counted. One that runs out of steps may have up to 50 meV left. The size correction (after Kumagai and Oba) uses a static permittivity of 6.6 to 7.0 by axis. Of three sites it is on the one that is lowest at a charge of +1, by 0.13 and 0.17 eV in PBEsol. Its other charges were started only there, and on another site its levels may differ.", "VASP then ran HSE06 on three of the defect's structures and on the perfect cell, with the atoms held. Those are the states that were stable in r²SCAN or might become so, and the hybrid hasn't tested any other charge. The valence-band top is the perfect cell's highest level, moved by r²SCAN's step from its k-point to the true top, and the gap of 6.5 eV is HSE06's by our DFT code.", "As the Fermi level rises through the gap, the defect's charge goes from +1 to 0, then −1. (+1/0) lies 4.94 eV above the valence-band top and 1.52 eV below the conduction-band bottom. (0/−1) lies 5.16 eV above the valence-band top and 1.30 eV below the conduction-band bottom.", "Counting from the valence-band top, the study from r²SCAN's energies, in the same gap, has (+1/0) at 4.88 eV; (0/−1) at 5.20 eV.", "At a charge of +1, it has 1 Ge at 1.89 Å and 2 Al at 2.08 Å, where O had 1 Ge at 1.75 Å and 2 Al at 1.89 Å. At a charge of 0, with one unpaired electron and 47% of the atoms' spin on one Ge, it has 2 Al at 1.85 Å and 1 Ge at 2.21 Å, where O had 1 Ge at 1.75 Å and 2 Al at 1.89 Å, and lies 0.3 Å off the site. At a charge of −1, it has 2 Al at 1.80 Å, where O had 1 Ge at 1.75 Å and 2 Al at 1.89 Å (of which 1 Ge is now 2.28 Å away), and lies 0.4 Å off the site, and one O atom has moved 0.8 Å away from the defect's site.", "The charge 0 is stable by only 0.11 eV, which is within this method's error, so it may not be stable at all. HSE06 often makes so wide a gap too narrow, by a few tenths of an eV or, in the widest, by over 2 eV, so levels may lie further from one edge or both than is given, and one just inside the true gap may be missed."], "on_the_method": {"known_error": "This sort of defect wasn't checked systematically, but donors' levels deeper than 0.1 eV were 0.3 eV from measured ones on average, and anion vacancies' 0.5 eV."}}, "run_times": {"this_property": ["Our DFT code, r²SCAN single point (36 atoms, 24 k-points): 13 s on 4 vCPUs (AMD EPYC).", "Our DFT code, HSE06 single point (36 atoms, 16 k-points): 64 s on 16 vCPUs (AMD EPYC).", "Our DFT code, r²SCAN single point with band energies (36 atoms, 54 k-points, bands at 4 k-points): 11 s on 16 vCPUs (AMD EPYC).", "Our DFT code, r²SCAN DFPT Γ-point phonons, permittivity and Born charges with their ground state (36 atoms, 24 k-points, further k-points of its own for the field's response): 81 s on 16 vCPUs (AMD EPYC).", "pydefect, finite-size charge corrections, 14 runs: 2 to 3 s each on 4 vCPUs (AMD EPYC), summing to 30 s.", "Its runs, timed or not, include those on the perfect crystal, and the semilocal search for the defect's structures."]}}